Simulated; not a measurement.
{"formula": "BaSrZr2O6", "space_group": "Cmmm", "property": "orbital make-up of the electronic states", "method": {"name": "r²SCAN, with Löwdin's projections of the states", "program": "our DFT code", "known_error": "In our tests on 61 crystals, our DFT code and VASP agreed within 0.05 eV on a centre and 1 point on a share nine times in ten, but another choice of orbitals often changes a share by 10 to 60% of itself, and typically moves a centre by 0.1 eV, or by 0.3 for an early metal's d and 0.7 for a metal's p."}, "notes": ["Our DFT code projects the states on free atoms' orbitals, made orthogonal by Löwdin's method, and our own script averages over energy, so counts and shares are approximate.", "A shell's centre is the mean energy of the middle 80% of its filled states, over all its element's atoms, and its marks are the means around their 10% and 90% points. Its count includes its share of the bonds, so a formally empty shell has one too.", "What a shell has below the lowest energy that is counted, as in the 2s bands of N, O and F, is left out, so its count can be short.", "Energies are from the valence-band top, and states are counted down to −12 eV, or −17 for Ba 5p. A shell may have gaps between its marks, so its centre is a mean and needn't be a level. Weight in a distant band can pull a mark far out, and the centre too.", "The shares of the highest filled and the lowest empty state are means over any states that are degenerate with them. Those within 0.3 eV can differ, since a flatter band nearby can outweigh that state.", "The rest of the states lies in shells that aren't named, such as most elements' outer s, or in no orbital, as between the atoms. Most metals' empty p shells aren't projected on, so their neighbours' counts and shares take in part of that weight.", "The empty d shells of Ba and Sr are projected on for the shares, and not for the counts.", "The d shells of Ba and Sr are wide enough to take in part of the neighbours' states, so their weight in the filled states can be too high.", "These states are calculated without spin–orbit coupling, which would split Ba 5p.", "The remaining notes are on the crystal's structure and ground state.", "The gap in r²SCAN is typically 20 to 30% too narrow, by our tests."], "structure": {"cell": {"a": 8.279, "b": 8.332, "c": 4.196}, "sites": [["Ba", "2a", 0, 0, 0], ["Sr", "2b", 0.5, 0, 0], ["Zr", "4f", 0.25, 0.25, 0.5], ["O", "4e", 0.25, 0.25, 0], ["O", "4h", 0.2881, 0, 0.5], ["O", "4j", 0, 0.218, 0.5]], "relaxed_in": "r²SCAN", "starting_structure": "a calculated one from the Materials Project"}, "values": {"filled_shells": {"Ba 5p": {"electrons_per_atom": 5.9, "centre_eV": -10.46, "lower_mark_eV": -10.6, "upper_mark_eV": -9.3}, "Zr 4d": {"electrons_per_atom": 1.8, "centre_eV": -2.77, "lower_mark_eV": -3.7, "upper_mark_eV": -1.6}, "O 2p": {"electrons_per_atom": 5.1, "centre_eV": -1.71, "lower_mark_eV": -3.3, "upper_mark_eV": -0.5}}, "shares_within_0.3_eV_of_the_valence_band_top_percent": {"O 2p": 96, "Ba 5d": 1, "Sr 4d": 1, "the rest": 2}, "shares_within_0.3_eV_of_the_conduction_band_bottom_percent": {"Zr 4d": 85, "Ba 5d": 7, "Sr 4d": 5, "O 2p": 2, "the rest": 1}, "shares_of_the_highest_filled_state_percent": {"O 2p": 99, "the rest": 1}, "shares_of_the_lowest_empty_state_percent": {"Zr 4d": 85, "Ba 5d": 11, "Sr 4d": 3}}, "ground_state": {"method": "r²SCAN", "program": "our DFT code", "energy_above_hull_meV_per_atom": 22, "magnetic_order": "none"}, "notes_on_the_results": {"notes": ["The highest energy at which Ba 5p holds most of the states is −10.16 eV, and the next band begins 6.20 eV above that."]}, "run_times": {"this_property": ["Our DFT code, r²SCAN single point with density of states, 2 runs (10 atoms, 150 k-points, 1,300-point k-mesh for the density of states): 13 s each on 16 vCPUs (AMD EPYC).", "Of these, the runs added for the analysis of the shells (methods run: r²SCAN) used 3.5 vCPU-minutes.", "Of these, the runs added for the analysis of the band edges (methods run: r²SCAN) used 3.5 vCPU-minutes.", "A calculation may also rest on runs that weren't added for it."]}}